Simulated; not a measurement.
{"formula": "CaAu10Bi", "space_group": "Pmmm", "property": "Mössbauer parameters", "of": {"nucleus": "197Au"}, "method": {"name": "r²SCAN", "program": "dft", "known_error": "Those of linear gold(I) were 11 to 38% too small, and those of square-planar gold(III) up to 1.9 mm/s off, most of all where the measured one is near zero."}, "notes": ["Spin–orbit coupling is left out, which can move the gradients at and beside Au and Bi. In our tests it moved some heavy elements' by next to nothing, and Bi's in Bi₂Se₃ by over half.", "Where the asymmetry is near 1, the signs and Vzz's axis say little."], "values": {"sites": {"Au1": {"isomer_shift_mm_per_s": null, "quadrupole_splitting_mm_per_s": -2.16, "Vzz_1e21_V_per_m2": -18.5, "asymmetry": 0.8, "Vzz_axis": "along c"}, "Au2": {"isomer_shift_mm_per_s": null, "quadrupole_splitting_mm_per_s": 3.14, "Vzz_1e21_V_per_m2": 25.7, "asymmetry": 0.99}, "Au3": {"isomer_shift_mm_per_s": null, "quadrupole_splitting_mm_per_s": -2.44, "Vzz_1e21_V_per_m2": -22.7, "asymmetry": 0.29, "Vzz_axis": "along a"}, "Au4": {"isomer_shift_mm_per_s": null, "quadrupole_splitting_mm_per_s": -2.51, "Vzz_1e21_V_per_m2": -23.4, "asymmetry": 0.27, "Vzz_axis": "along a"}, "Au5": {"isomer_shift_mm_per_s": null, "quadrupole_splitting_mm_per_s": -2.67, "Vzz_1e21_V_per_m2": -22.4, "asymmetry": 0.9, "Vzz_axis": "at 29° to its shortest bond (to Au)"}}}, "structure": {"cell": {"a": 4.611, "b": 5.597, "c": 9.641}, "sites": [["Ca", "1a", 0, 0, 0], ["Au", "1d", 0.5, 0, 0.5], ["Au", "1f", 0.5, 0.5, 0], ["Au", "2q", 0, 0, 0.3339], ["Au", "2r", 0, 0.5, 0.1675], ["Au", "4v", 0.5, 0.2468, 0.2455], ["Bi", "1g", 0, 0.5, 0.5]], "relaxed_in": "r²SCAN", "starting_structure": "a calculated one from the Alexandria database"}, "ground_state": {"method": "r²SCAN", "program": "dft", "energy_above_hull_meV_per_atom": 47, "magnetic_order": "none"}, "notes_on_the_results": {"notes": ["The parameters are for atoms at rest. Velocities are for the γ ray of 77.3 keV. The splitting has the sign of eQVzz, for the ground level's tabulated quadrupole moment Q of +547 mb (Stone, IAEA, INDC(NDS)-0833, 2021). A site's number counts its element's sites in the structure's order.", "At Au1 the isomer shift comes out as +0.12 mm/s.", "At Au2 the isomer shift comes out as +0.91 mm/s.", "At Au2 the asymmetry is so near 1 that the quadrupole splitting and Vzz have no sign.", "At Au3 the isomer shift comes out as +0.77 mm/s.", "At Au4 the isomer shift comes out as +1.11 mm/s.", "At Au5 the isomer shift comes out as +0.64 mm/s.", "By Löwdin's projections in the DFT code, Au2's d orbitals hold 9.74 electrons, and dxy + dx²−y² − (dxz + dyz)/2 − dz² is −0.04, with z along the axis of Vzz; Au3's d orbitals hold 9.75 electrons, and dxy + dx²−y² − (dxz + dyz)/2 − dz² is +0.02, with z along the axis of Vzz; Au4's d orbitals hold 9.74 electrons, and dxy + dx²−y² − (dxz + dyz)/2 − dz² is +0.02, with z along the axis of Vzz. These counts move charge from anions to cations, so they compare only between sites with like neighbours, and to about 0.03 electron. A positive imbalance makes Vzz more positive, but uneven p orbitals, which aren't counted, often outweigh it.", "The isomer shift is against a source in Pt, from the density at the nucleus by a straight line that is fitted to the measured shifts of 12 sites. It misses those by nearly a fifth of their range, so the shift isn't given as a value."]}, "run_times": {"this_property": ["r²SCAN single point with electric field gradients (12 atoms, 770 k-points): 2.4 min on 4 vCPUs (Intel Xeon).", "r²SCAN single point with electric field gradients on a coarser k-mesh as a check (12 atoms, 378 k-points): 40 s on 4 vCPUs (Intel Xeon).", "r²SCAN single point (12 atoms, 378 k-points): 16 s on 16 vCPUs (AMD EPYC).", "Together these used 16 vCPU-minutes."]}}